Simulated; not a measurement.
{"formula": "La3Ni7Pd2", "space_group": "R-3m", "property": "orbital make-up of the electronic states", "method": {"name": "r²SCAN, with Löwdin's projections of the states", "program": "our DFT code", "known_error": "In our tests on 61 crystals, our DFT code and VASP agreed within 0.05 eV on a centre and 1 point on a share nine times in ten, but another choice of orbitals often changes a share by 10 to 60% of itself, and typically moves a centre by 0.1 eV, or by 0.3 for an early metal's d and 0.7 for a metal's p."}, "notes": ["Our DFT code projects the states on free atoms' orbitals, made orthogonal by Löwdin's method, and our own script averages over energy, so counts and shares are approximate.", "A shell's centre is the mean energy of the middle 80% of its filled states, over all its element's atoms, and its marks are the means around their 10% and 90% points. Its count includes its share of the bonds, so a formally empty shell has one too.", "Energies are from the Fermi level, and states are counted down to −12 eV, or −17 for La 5d. A shell may have gaps between its marks, so its centre is a mean and needn't be a level. Weight in a distant band can pull a mark far out, and the centre too.", "Densities of states are of both spins, and are converged to about 5%, except beside narrow peaks and in dips. Those at the Fermi level are averaged over about 0.1 eV, so beside a steep edge they take in its tail.", "The rest of the states lies in shells that aren't named, such as most elements' outer s, or in no orbital, as between the atoms. Most metals' empty p shells aren't projected on, so their neighbours' counts and shares take in part of that weight.", "The d shell of La is wide enough to take in part of the neighbours' states, so its weight in the filled states and at the Fermi level can be too high.", "The f shell of La is empty in the free atom, so its count is mixed in from other states, and its weight in the filled states and at the Fermi level depends much on the projection."], "values": {"filled_shells": {"La 5d": {"electrons_per_atom": 2.5, "centre_eV": -2.79, "lower_mark_eV": -4.9, "upper_mark_eV": -0.9}, "La 4f": {"electrons_per_atom": 0.3, "centre_eV": -1.88, "lower_mark_eV": -3.7, "upper_mark_eV": -0.7}, "Ni 3d": {"electrons_per_atom": 8.9, "centre_eV": -1.67, "lower_mark_eV": -3.0, "upper_mark_eV": -0.6}, "Pd 4d": {"electrons_per_atom": 9.3, "centre_eV": -3.24, "lower_mark_eV": -4.6, "upper_mark_eV": -1.2}}, "states_at_the_fermi_level_per_eV_per_atom": 0.73, "mean_states_per_eV_per_atom_in_ranges_from_the_fermi_level": {"−1.5 to 0 eV": 1.95, "−0.3 to 0 eV": 0.93, "0 to 0.3 eV": 0.52, "0 to 1.5 eV": 0.62}, "shares_at_the_fermi_level_percent": {"Ni 3d": 63, "La 5d": 14, "Pd 4d": 4, "La 4f": 1, "the rest": 17}, "states_at_the_fermi_level_per_eV_per_atom_of_its_element": {"La 5d": 0.41, "La 4f": 0.038, "Ni 3d": 0.79, "Pd 4d": 0.19}}, "structure": {"cell": {"a": 5.096, "c": 25.5}, "sites": [["La", "3a", 0, 0, 0], ["La", "6c", 0, 0, 0.1378], ["Ni", "3b", 0, 0, 0.5], ["Ni", "18h", 0.1656, 0.8344, 0.4188], ["Pd", "6c", 0, 0, 0.3322]], "relaxed_in": "r²SCAN", "starting_structure": "a calculated one from the Alexandria database"}, "ground_state": {"method": "r²SCAN", "program": "our DFT code", "energy_above_hull_meV_per_atom": 70, "magnetic_order": "none"}, "notes_on_the_results": {"notes": ["Within 1.5 eV of the Fermi level the density of states, per eV and atom and averaged over about 0.1 eV, is highest (3.71) at −1.10 eV. It stays above half of that from −2.78 to −0.68 eV, which reaches beyond those 1.5 eV. Within 1.5 eV of the Fermi level it is lowest (0.41) at +0.25 eV."]}, "run_times": {"this_property": ["Our DFT code, r²SCAN single point with density of states (12 atoms, 8×8×8 k-mesh, 15×15×15 k-mesh for the density of states): 53 s on 16 vCPUs (Intel Xeon)."]}}